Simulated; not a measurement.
{"formula": "TiV2C", "space_group": "Cmcm", "property": "relaxed structure and formation energy", "method": {"name": "r²SCAN", "program": "dft", "known_error": "On alloys and other crystals with few anions or none in our tests, it missed measured formation enthalpies by 0.05 eV per atom and volumes by 1.5% on average. Its competing phases and elements may have used any of our builds. Put on one zero, their energies agreed within 0.13 meV per atom in nine of ten, but about one magnetic run in fifty ended in another state."}, "notes": ["A learned potential took the relaxation's first steps, and DFT finished it. No distortion of lower symmetry was looked for, except any that an order of spins or orbitals brings, so the crystal may be unstable against one.", "The hull is built from a list of measured and predicted phases of these elements, in the same method. Most of those were relaxed by a learned potential and then loosely by DFT, which in a few left the potential's cell as it was.", "In our tests the cohesive energies of 22 transition metals missed by 0.4 eV per atom on average, and a compound carries its elements' errors in proportion.", "The states at the Fermi level are averaged over about 0.1 eV.", "The formation energy is relative to ω-Ti (lower in r²SCAN than its usual form), bcc V and graphite.", "Our list of phases has no other structure of this formula, so none was compared."], "structure": {"cell": {"a": 3.068, "b": 8.719, "c": 6.847}, "sites": [["Ti", "4c", 0, 0.0519, 0.25], ["V", "8f", 0, 0.3477, 0.0565], ["C", "4c", 0, 0.7631, 0.25]], "relaxed_in": "r²SCAN", "before_relaxation": {"source": "a calculated one from the Alexandria database", "space_group": "Cmcm", "cell": {"a": 3.086, "b": 8.759, "c": 6.867}, "sites": [["Ti", "4c", 0, 0.052, 0.25], ["V", "8f", 0, 0.3483, 0.0568], ["C", "4c", 0, 0.7638, 0.25]]}}, "values": {"formation_energy_eV_per_atom": -0.437, "energy_above_hull_meV_per_atom": 85, "cohesive_energy_eV_per_atom": 5.85, "band_gap_eV": 0.0, "states_at_fermi_level_per_eV_per_atom": 0.69, "unenhanced_sommerfeld_coefficient_mJ_per_K2_per_mol_of_atoms": 1.62, "density_g_per_cm3": 5.87, "volume_Å3_per_atom": 11.45, "magnetic_order": "none", "dimensions_of_bonding": 3, "is_polar": false, "nearest_neighbours_Å": {"V–C": 2.16, "Ti–C": 2.4}, "neighbours": {"Ti": "3 C (2 at 2.40 and 1 at 2.52 Å), 10 V (4 at 2.70, 4 at 2.74 and 2 at 2.90 Å) and 2 Ti at 3.07 Å", "V": "3 C (2 at 2.16 and 1 at 2.31 Å), 6 V at 2.42 to 3.07 Å and 5 Ti (2 at 2.70, 2 at 2.74 and 1 at 2.90 Å)", "C": "6 V (4 at 2.16 and 2 at 2.31 Å) and 3 Ti (2 at 2.40 and 1 at 2.52 Å)"}, "lowest_mixture_of_other_formulas": [{"formula": "Ti6C5", "space_group": "C2/m", "share_of_atoms": 0.458, "formation_energy_eV_per_atom": -0.984, "structure_is_from": "Alexandria"}, {"formula": "V", "share_of_atoms": 0.417}, {"formula": "V2C", "space_group": "Pnma", "share_of_atoms": 0.125, "formation_energy_eV_per_atom": -0.572, "structure_is_by_analogy": true}], "energy_above_that_mixture_meV_per_atom": 85}, "notes_on_the_results": {"notes": ["Through its 3 C, Ti shares edges with 2 V, and corners with 6 Ti (Ti–C–Ti 80 to 140°) and 14 V. Through its 3 C, V shares edges with 1 Ti and 3 V, and corners with 7 Ti and 9 V (V–C–V 91 to 140°).", "The V₂C in the mixture lies 9 meV per atom below a measured form, which is in space group Pbcn (COD 1533881).", "No lower state came from starting with parallel or opposed spins."]}, "run_times": {"relaxation_and_ground_state": ["The learned potential PET-OMat, first guess at the structure, which DFT may not use (8 atoms): 6 s on 4 vCPUs (Intel Xeon).", "r²SCAN single point, 10 runs: from 8 s (8 atoms, 400 k-points, light settings) to 32 s (16 atoms, 200 k-points, spin-polarised, light settings) on 4 vCPUs, summing to 2.9 min.", "r²SCAN single point (16 atoms, 200 k-points, spin-polarised, light settings): 11 s on 16 vCPUs (AMD EPYC).", "r²SCAN relaxation (8 atoms, 432 k-points, 7 steps): 19 s on 4 vCPUs (Intel Xeon 6975P-C).", "r²SCAN single point with band energies (8 atoms, 540 k-points, bands at 396 k-points): 6 s on 16 vCPUs (AMD EPYC).", "Together these used 18 vCPU-minutes."]}}